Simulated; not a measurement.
{"formula": "Ag2WO4", "space_group": "Fd-3m", "property": "the gap and the moments in a hybrid functional", "method": {"name": "a hybrid functional, starting from the crystal as relaxed in r²SCAN", "program": "dft", "settings": {"hybrid": "B3LYP"}, "run_in": "B3LYP", "as_run": ["The DFT code calculated the crystal as relaxed in r²SCAN, with no atom moved, in B3LYP, which has 20% exact exchange at every range, with parameters fitted to molecules."], "in_general": "Bands and any moments are made self-consistent in the hybrid from the ground state's magnetic order, with atoms held and without spin–orbit coupling. The less a crystal screens, the more exact exchange it needs. In our tests against 125 nonmagnetic solids' measured gaps, HSE06 was mostly nearer where PBE0 gave under 5 eV, which averaged 0.5 too wide. PBE0 was nearer above. Beyond 6.5 eV both fell short. The DFT code gives the levels and the moments, and our own scripts find the band edges among them."}, "notes": ["The DFT code calculated the crystal as relaxed in r²SCAN, with no atom moved, in B3LYP, which has 20% exact exchange at every range, with parameters fitted to molecules."], "structure": {"origin_choice": 2, "cell": {"a": 9.345}, "sites": [["Ag", "16c", 0, 0, 0], ["W", "8b", 0.375, 0.375, 0.375], ["O", "32e", 0.2646, 0.2646, 0.2646]], "relaxed_in": "r²SCAN", "starting_structure": "a calculated one from the Open Quantum Materials Database"}, "values": {"band_gap_by_B3LYP_in_eV": 3.67}, "notes_on_the_results": {"notes": ["Band gap (B3LYP): 3.67 eV, direct, at Γ. r²SCAN's own gap is 2.11 eV, and direct."]}, "run_times": {"this_calculation": ["B3LYP single point (14 atoms, 4×4×4 k-mesh): 40 s on 16 vCPUs (Intel Xeon)."]}}